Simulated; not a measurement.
{"formula": "C", "space_group": "P6_3/mmc", "property": "a calculation that gave no result", "of": {"calculation": "small strains"}, "method": {"name": "small strains, for the crystal as relaxed in r²SCAN+rVV10", "program": "The DFT code for the ground state"}, "notes": ["The remaining notes are on the crystal's structure and ground state.", "A crystal with this formula and space group has been made, but this one began from another, predicted structure, and needn't have the same arrangement of atoms."], "caution": "The crystal's structure or ground state is in some doubt; see the notes after the results.", "structure": {"cell": {"a": 2.455, "c": 20.453}, "sites": [["C", "2b", 0, 0, 0.25], ["C", "2c", "1/3", "2/3", 0.25], ["C", "4f", "1/3", "2/3", 0.0867], ["C", "4f", "1/3", "2/3", 0.5867]], "relaxed_in": "r²SCAN+rVV10", "starting_structure": "a calculated one from the Alexandria database"}, "ground_state": {"method": "r²SCAN+rVV10", "program": "dft", "energy_above_hull_meV_per_atom": 4, "magnetic_order": "none"}, "notes_on_the_results": {"notes": ["A strained cell's electrons did not reach self-consistency.", "The remaining notes are on the crystal's structure and ground state.", "The crystal's relaxation moved far from the starting structure.", "The ground state's bands, in r²SCAN+rVV10, touch or overlap only slightly, and that functional can close a real gap.", "r²SCAN+rVV10 puts another form of this element lower, and its energy above the hull is measured from that."]}, "run_times": {"this_calculation": ["r²SCAN+rVV10 relaxation in a fixed cell for the elastic constants, with its SCF unconverged, 4 runs (12 atoms, 2,916 k-points): 34 to 71 s each on 16 vCPUs (AMD EPYC), summing to 3.4 min."]}}